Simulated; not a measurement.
{"property": "adsorption energy", "adsorbate": "F", "adsorbate_name": "fluorine atom", "adsorbate_formula": "F", "surface": "bare rutile TiO₂(110)", "series": ["Adsorption of single atoms on bare rutile TiO₂(110), changing the element", "Adsorption of the radicals CH3, NH2, OH and F on bare rutile TiO₂(110), changing the element", "Adsorption of F on the bare (110) faces of rutile oxides, changing the metal", "Adsorption of F on bare TiO₂ and SrTiO₃, changing the form and face", "Adsorption of F on rutile TiO₂(110), changing how the surface is ended"], "definition": "The energy of the slab with one adsorbate, less those of the relaxed clean slab and the free adsorbate, so that a negative one means binding. It has no zero-point, thermal or spin–orbit term.", "method": "Plane-wave PAW DFT, with a dipole correction and Gaussian smearing of 0.01 eV, extrapolated to none. r²SCAN+rVV10 relaxed the slabs at a cutoff of 570 eV with a shifted 2×2 mesh. rev-vdW-DF2, RPBE-D3 and HSE06-D3 are self-consistent single points on those structures, at 510 eV. D3 is the dftd3 library's, with zero damping for RPBE and Becke–Johnson damping for HSE06. The free adsorbate is in a box, at Γ. The DFT code's cutoffs are the middle of a smooth edge, and its single points have its search for lower electronic states. Its runs with the adsorbate are spin-polarised, with the total moment held. This state may have a partly filled band, so it and the clean slab also had single points with a shifted 4×4 mesh, with a free moment, which ended at 0.0 μB. Those move its energy in r²SCAN+rVV10 only by 0.02 eV (1% of the first value), and the first mesh's values are kept.", "slab": "The slab was cut from the bulk crystal, with 3 trilayers, of which the lowest is held. Its back has split water, which stands in for the crystal below. Its cell has 78 O, 12 H and 36 Ti, and one adsorbate on one side, which is 0.87 per nm².", "search": "The learned potential PET-MAD with D3 proposed poses from 64 starts and 8 further moves. DFT took a few steps in 1 trial, and went on to relax 1. The search didn't look for reactions with the surface or for sites beneath it, which may lie lower. Starts were put in contact, so a barrier may lie between the gas and a structure here.", "known_errors": "Against 25 measured energies of small molecules on bare MgO, TiO₂ and ZnO, r²SCAN+rVV10 passed our check. It missed them by 0.12 eV on average (20% of their mean), always binding too strongly, and changes between like cases by 0.08 eV (23%). The other methods' errors in the energies were 9% in rev-vdW-DF2, 17% in RPBE-D3, 24% in HSE06-D3 and 19% in ωB97M-V. None of those adsorbates had F, so this case counts as unchecked. In 76 adsorptions of molecules on silicon and, less often, its oxide and nitride, mostly weak ones, the mean differences from our values corrected to CCSD(T) were 8% (0.05 eV) for r²SCAN+rVV10, 10% for rev-vdW-DF2, 12% for ωB97M-V, 15% for RPBE-D3 and 17% for HSE06-D3. In 70 random cases, two searches that were at least as thorough as this one differed by over 0.05 eV in five (by up to 1.2 eV, or about 50%), and in a sixth only one of them found a minimum with the molecule whole. So a lower structure is missed in a few per cent or more. In 25 cases, 1.3 to 2 times the area moved the energy by 0.02 eV on average (1%), and 0.19 at most. In 27 cases on nine crystalline faces, a slab half as thick again moved it by 0.01 eV on average (1%) and 0.08 at most, but on rutile TiO₂(110) the thickness moved it by up to 0.3 eV (12%).", "notes": ["Binding on this face swings with the number of layers. On the bare slab, split water is bound about 0.1 eV (8%) more strongly than the mean for six and seven layers, and NH₃ within 2% of it. The slab's highest filled level lies in its lower half, about 0.3 eV inside the upper half's gap."], "doubts": ["Some of these results are doubtful; see the notes after them."], "adsorption_energy_eV": {"r²SCAN+rVV10": -2.51, "rev-vdW-DF2": -2.9, "RPBE-D3": -2.59, "HSE06-D3": -1.59}, "the_same_from_half_of_F2_eV": {"r²SCAN+rVV10": -1.65, "rev-vdW-DF2": -1.72, "RPBE-D3": -1.61, "HSE06-D3": -0.82}, "in_r²SCAN+rVV10": {"geometry": {"about": "A bond here is a distance within 0.4 Å of the sum of two covalent radii, or 0.3 Å with H.", "binding": "It is bonded to 1 Ti of the surface.", "bonds_to_the_surface": {"adsorbate F to surface Ti (which had bonds to 5 O)": {"ang": [1.75], "bond_index_ICOBI": [0.97]}}, "height_of_its_lowest_F_over_the_outermost_O_ang": 0.78, "largest_move_in_the_slab_but_for_H_ang": {"Ti": 0.47}, "shortest_distance_to_its_periodic_images_ang": 10.97}, "parts_of_the_energy_eV": {"straining_the_slab": 1.79, "joining_the_two_in_those_shapes": -4.3}, "rVV10's_term_within_the_whole_eV": -0.07, "bader_charges_e": {"net_on_the_adsorbate's_atoms": -0.59, "at_its_closest_bonds_before_and_after": {"surface Ti (which had bonds to 5 O)": [2.33, 2.4]}}, "shift_of_the_vacuum_level_on_adsorption_eV": 0.56, "moments_muB": {"free_adsorbate": 1.0, "clean_slab": 0.0, "slab_with_the_adsorbate": 1.0, "of_which_on_the_adsorbate_by_hirshfeld": 0.0, "largest_on_an_atom_of_the_slab": {"O": 0.04}}, "vibrations": {"about": "Harmonic and unscaled. The slab is fixed but for atoms bonded to the adsorbate (unless 6.5 or more times as heavy as their partner), so some modes are partly the slab's. The zero-point change is with all of it fixed. The adsorbed list has only modes with over 12% of their kinetic energy on the adsorbate. Modes against the surface are rough, and those under 100 cm⁻¹ aren't listed.", "adsorbed_per_cm": [730], "change_of_zero_point_energy_on_adsorption_eV": 0.06}, "structure": {"about": "In Å, from the slab's nearest atom, with z along the outward normal.", "cell_ang": [[10.972, 0.0, 0.0], [3.312, 10.46, 0.0], [0.0, 0.0, 27.0]], "adsorbate": ["F 0.00 0.00 1.75"], "nearest_atoms_of_the_slab": ["Ti 0.00 0.00 0.00", "O 0.49 1.89 -0.21", "O -1.95 0.10 -0.21", "O 1.95 -0.10 -0.21", "O -0.49 -1.89 -0.21", "O -1.90 2.60 0.96", "O 1.90 -2.60 0.96", "Ti -2.37 -1.74 -0.50", "Ti 2.37 1.74 -0.50", "Ti -3.11 1.74 -0.09"]}}, "orbital_levels_from_the_vacuum_eV": {"about": "A thin slab's edges differ from a thick crystal's, and may be those of either face. An empty level within 1.2 eV of the vacuum is left out.", "r²SCAN+rVV10": {"clean_slab_over_the_whole_zone": {"highest_filled": -7.53, "lowest_empty": -5.3}, "free_adsorbate": {"highest_filled": -10.74, "lowest_empty": -8.07}, "clean_slab_on_the_mesh": {"highest_filled": -7.59, "lowest_empty": -5.22}, "with_the_adsorbate_on_the_mesh": {"highest_filled": -8.09, "lowest_empty": -8.07, "shares_of_those_on_the_adsorbate": [0.0, 0.0]}}, "HSE06": {"clean_slab_over_the_whole_zone": {"highest_filled": -8.26, "lowest_empty": -4.88}, "free_adsorbate": {"highest_filled": -12.13, "lowest_empty": -7.11}, "clean_slab_on_the_mesh": {"highest_filled": -8.33, "lowest_empty": -4.82}, "with_the_adsorbate_on_the_mesh": {"highest_filled": -8.88, "lowest_empty": -8.7, "shares_of_those_on_the_adsorbate": [0.0, 0.0]}}}, "notes_on_the_results": {"doubts": ["In HSE06, the DFT code gave the warning gap_may_close for the slab with the adsorbate.", "Its unpaired spin is spread over the slab in r²SCAN+rVV10. A self-trapped state, which could be lower, above all in a hybrid, wasn't searched for.", "With the adsorbate the slab has little or no gap in r²SCAN+rVV10, so the energy may depend more than usual on the cell, the mesh and the functional."]}, "runs_below": "They are those on the slab with its adsorbate, and any that ran out of memory. The references' had like inputs, and are left out with their warnings. The first steps were stopped after six on purpose, which the DFT code can call a failure.", "run_times": ["search for poses with the learned potential PET-MAD-S 1.6.0 and D3 (127 atoms): 564 s on 16 vCPUs (AMD EPYC).", "r²SCAN+rVV10 first steps from several poses in the DFT code (127 atoms): 421 s on 8 vCPUs (AMD EPYC).", "run in the DFT code that needed more memory: 717 s on 8 vCPUs (AMD EPYC).", "r²SCAN+rVV10 forces at displaced structures, for vibrations, in the DFT code (127 atoms): 930 s on 16 vCPUs (AMD EPYC).", "r²SCAN+rVV10 single point (127 atoms): 596 s on 16 vCPUs (AMD EPYC).", "rev-vdW-DF2 and RPBE single points (127 atoms): 687 s on 16 vCPUs (AMD EPYC).", "HSE06 single point (127 atoms): 58 s on one H200.", "r²SCAN+rVV10 single point (127 atoms): 1,335 s on 32 vCPUs (Intel Xeon)."]}